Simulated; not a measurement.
{"formula": "Sc3InN", "space_group": "Pm-3m", "property": "surface energy and work function", "of": {"face": "(1 1 0)", "termination": "half a plane of Sc, with ScInN at 1.57 Å beneath it as cut"}, "method": {"name": "r²SCAN on a slab", "program": "dft", "known_error": "In our r²SCAN tests, work functions were 0.2 eV too low on average and up to 0.7 (37 faces of 16 crystals), and five elements' mean surface energies within 21% of measurement; compounds' are untested."}, "notes": ["The surface stress is rough: in our test on one face of a metal, it went from 0.8 to 1.9 N/m with the mesh and the thickness.", "The cut leaves half of one plane on each side, and a face that ends in a whole plane can have very different values.", "The cut breaks 28.5 Sc–Sc (3.15 Å), 21.4 Sc–In (3.15 Å) and 7.1 Sc–N (2.23 Å) bonds per nm², for the two new faces together.", "The slab is bare and stoichiometric. A learned potential (PET-OMat) chose its cut and starting positions, from which r²SCAN relaxed it. A reconstruction may have been missed, and no other thickness was tried."], "structure": {"cell": {"a": 4.455}, "sites": [["Sc", "3c", 0, 0.5, 0.5], ["In", "1a", 0, 0, 0], ["N", "1b", 0.5, 0.5, 0.5]], "relaxed_in": "r²SCAN", "starting_structure": "a measured one from the Crystallography Open Database", "slab": {"atoms": 25, "thickness_A": 15.7, "surface_cell": {"a": 4.45, "b": 6.3, "gamma": 90.0}}}, "values": {"surface_energy_J_per_m2": 1.86, "work_function_eV": 2.79, "tensile_surface_stress_averaged_over_directions_N_per_m": 1.1, "outer_atoms_move_out_from_slab_middle_A": {"Sc": -0.23}}, "ground_state": {"method": "r²SCAN", "program": "dft", "energy_above_hull_meV_per_atom": 0, "magnetic_order": "none"}, "notes_on_the_results": {"notes": ["Another cut of this face gives 1.96 J/m², as the mean of its two sides."]}, "run_times": {"this_property": ["The learned potential PET-OMat, first guess at the structure, which DFT may not use (5 atoms): 9 s on 4 vCPUs (AMD EPYC).", "The learned potential PET-OMat, screening and relaxations of candidate slabs, 3 runs (at most 112 atoms): from 24 s (1 face) to 63 s (7 faces) on 16 vCPUs (Intel Xeon), summing to 1.9 min.", "r²SCAN relaxation in a fixed cell, 5 runs (cell with vacuum): from 75 s (15 atoms, 81 k-points, 5 steps) to 19 min (60 atoms, 24 k-points, 6 steps) on 16 vCPUs, summing to 31 min.", "r²SCAN single point, 4 runs: from 24 s (5 atoms, 2,535 k-points) to 72 s (15 atoms, 169 k-points, cell with vacuum) on 4 vCPUs (Intel Xeon), summing to 3.7 min.", "r²SCAN single point, 5 runs: from 39 s (30 atoms, 81 k-points, cell with vacuum) to 4.1 min (60 atoms, 45 k-points, cell with vacuum) on 16 vCPUs, summing to 8.4 min.", "Together these used 11 vCPU-hours.", "These runs were for 5 cuts of its faces together."]}}